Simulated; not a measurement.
{"formula": "Sr4PbPt4O11", "space_group": "P-1", "property": "electric field gradients and quadrupole couplings", "method": {"name": "r²SCAN", "program": "dft", "known_error": "In our tests on 74 crystals, 83 quadrupole couplings of various elements lay typically 10% from the measured ones, and within 25% four times in five, though small ones can be far off."}, "notes": ["The gradients are for atoms at rest. Vzz is the tensor's principal value of largest size. A coupling is the size of eQVzz/h, for the isotope's tabulated quadrupole moment Q (Stone, IAEA, INDC(NDS)-0833, 2021). A site's number counts its element's sites in the structure's order.", "Spin–orbit coupling is left out, which can move the gradients at and beside Pb and Pt. In our tests it moved some heavy elements' by next to nothing, and Bi's in Bi₂Se₃ by over half.", "We haven't compared a gradient at Pb with measurement, so the known error doesn't cover it."], "caution": "Some of these results are doubtful; see the notes after them.", "values": {"sites": {"Sr1": {"Vzz_1e21_V_per_m2": 5.07, "asymmetry": 0.6, "isotope": "87Sr", "quadrupole_coupling_size_MHz": 37.4, "highest_NQR_line_MHz": 6.05}, "Sr2": {"Vzz_1e21_V_per_m2": 5.37, "asymmetry": 0.99, "isotope": "87Sr", "quadrupole_coupling_size_MHz": 39.6, "highest_NQR_line_MHz": 6.05}, "Sr3": {"Vzz_1e21_V_per_m2": -6.67, "asymmetry": 0.11, "isotope": "87Sr", "quadrupole_coupling_size_MHz": 49.2, "highest_NQR_line_MHz": 8.19}, "Sr4": {"Vzz_1e21_V_per_m2": -7.07, "asymmetry": 0.36, "isotope": "87Sr", "quadrupole_coupling_size_MHz": 52.1, "highest_NQR_line_MHz": 8.59}, "Pb": {"Vzz_1e21_V_per_m2": -30.6, "asymmetry": 0.52}, "Pt1": {"Vzz_1e21_V_per_m2": null}, "Pt2": {"Vzz_1e21_V_per_m2": null}, "Pt3": {"Vzz_1e21_V_per_m2": null}, "Pt4": {"Vzz_1e21_V_per_m2": null}, "O1": {"Vzz_1e21_V_per_m2": -12.4, "asymmetry": 0.77, "Vzz_axis": "at 87° to its shortest bond (to Pt)", "isotope": "17O", "quadrupole_coupling_size_MHz": 7.69, "highest_NQR_line_MHz": 2.11}, "O2": {"Vzz_1e21_V_per_m2": -10.7, "asymmetry": 0.74, "Vzz_axis": "at 89° to its shortest bond (to Pt)", "isotope": "17O", "quadrupole_coupling_size_MHz": 6.64, "highest_NQR_line_MHz": 1.83}, "O3": {"Vzz_1e21_V_per_m2": -11.6, "asymmetry": 0.75, "Vzz_axis": "at 89° to its shortest bond (to Pt)", "isotope": "17O", "quadrupole_coupling_size_MHz": 7.19, "highest_NQR_line_MHz": 1.98}, "O4": {"Vzz_1e21_V_per_m2": -13.0, "asymmetry": 0.77, "Vzz_axis": "at 89° to its shortest bond (to Pt)", "isotope": "17O", "quadrupole_coupling_size_MHz": 8.07, "highest_NQR_line_MHz": 2.22}, "O5": {"Vzz_1e21_V_per_m2": 5.87, "asymmetry": 0.02, "Vzz_axis": "along a (towards a neighbouring Pb)", "isotope": "17O", "quadrupole_coupling_size_MHz": 3.64, "highest_NQR_line_MHz": 1.09}, "O6": {"Vzz_1e21_V_per_m2": 16.0, "asymmetry": 0.31, "Vzz_axis": "towards a neighbouring Pt", "isotope": "17O", "quadrupole_coupling_size_MHz": 9.92, "highest_NQR_line_MHz": 2.92}, "O7": {"Vzz_1e21_V_per_m2": 15.9, "asymmetry": 0.32, "Vzz_axis": "towards a neighbouring Pt", "isotope": "17O", "quadrupole_coupling_size_MHz": 9.87, "highest_NQR_line_MHz": 2.91}, "O8": {"Vzz_1e21_V_per_m2": -13.1, "asymmetry": 0.75, "Vzz_axis": "at 89° to its shortest bond (to Pt)", "isotope": "17O", "quadrupole_coupling_size_MHz": 8.09, "highest_NQR_line_MHz": 2.23}, "O9": {"Vzz_1e21_V_per_m2": -11.5, "asymmetry": 0.75, "Vzz_axis": "at 90° to its shortest bond (to Pt)", "isotope": "17O", "quadrupole_coupling_size_MHz": 7.11, "highest_NQR_line_MHz": 1.96}, "O10": {"Vzz_1e21_V_per_m2": -12.5, "asymmetry": 0.73, "Vzz_axis": "at 87° to its shortest bond (to Pt)", "isotope": "17O", "quadrupole_coupling_size_MHz": 7.72, "highest_NQR_line_MHz": 2.14}, "O11": {"Vzz_1e21_V_per_m2": -10.7, "asymmetry": 0.73, "Vzz_axis": "at 89° to its shortest bond (to Pt)", "isotope": "17O", "quadrupole_coupling_size_MHz": 6.61, "highest_NQR_line_MHz": 1.83}}}, "structure": {"cell": {"a": 5.691, "b": 9.992, "c": 10.098, "alpha": 89.53, "beta": 89.72, "gamma": 89.87}, "sites": [["Sr", "2i", 0.2494, 0.0338, 0.1268], ["Sr", "2i", 0.2504, 0.3753, 0.0473], ["Sr", "2i", 0.2512, 0.1151, 0.4835], ["Sr", "2i", 0.2511, 0.4659, 0.3944], ["Pb", "2i", 0.2161, 0.7548, 0.7285], ["Pt", "2i", 0.2486, 0.7932, 0.3539], ["Pt", "2i", 0.2499, 0.7022, 0.1071], ["Pt", "2i", 0.251, 0.128, 0.8163], ["Pt", "2i", 0.2505, 0.3766, 0.7228], ["O", "2i", 0, 0.9312, 0.3098], ["O", "2i", 0.001, 0.167, 0.9551], ["O", "2i", 0.0055, 0.5614, 0.1495], ["O", "2i", 0.0122, 0.3298, 0.5854], ["O", "2i", 0.1748, 0.2478, 0.2649], ["O", "2i", 0.2465, 0.8668, 0.5356], ["O", "2i", 0.2513, 0.5548, 0.6338], ["O", "2i", 0.488, 0.3281, 0.584], ["O", "2i", 0.4917, 0.5602, 0.1523], ["O", "2i", 0.4952, 0.9325, 0.31], ["O", "2i", 0.4971, 0.168, 0.9556]], "relaxed_in": "r²SCAN", "starting_structure": "a calculated one from the Materials Project"}, "ground_state": {"method": "r²SCAN", "program": "dft", "energy_above_hull_meV_per_atom": 0, "magnetic_order": "none"}, "notes_on_the_results": {"notes": ["In 10²¹ V/m², Vzz comes out as +21.6 (asymmetry 0.24) at Pt1, +35.5 (asymmetry 0.09) at Pt2, +38.3 (asymmetry 0.07) at Pt3 and +21.2 (asymmetry 0.19) at Pt4. That isn't given as a value, since it's what is left of large parts that cancel, on which our codes have disagreed.", "By Löwdin's projections, O6's p orbital along the axis of Vzz holds 1.36 electrons, and the two across it 1.76 each on average; O7's p orbital along the axis of Vzz holds 1.36 electrons, and the two across it 1.76 each on average; O8's p orbital along the axis of Vzz holds 1.83 electrons, and the two across it 1.54 each on average. These counts move charge from anions to cations, so they compare only between sites with like neighbours, and to about 0.03 electron. In our tests such counts followed large changes of a gradient, but not always those of about 10%.", "Where the asymmetry is near 1, Vzz's sign and axis say little.", "The remaining notes are on the crystal's structure and ground state.", "The ground state's band edges weren't searched for again with spin–orbit coupling, so its gap with that may be too wide.", "In our tests on compounds of Rh, Ir, Pd, Pt or Au with oxygen or a halogen, so narrow a gap in r²SCAN was typically 45 to 65% narrower than HSE06's, which may itself be too wide."]}, "run_times": {"this_property": ["r²SCAN single point with electric field gradients (40 atoms, 64 k-points): 36 s on 16 vCPUs (AMD EPYC).", "r²SCAN single point (40 atoms, 64 k-points): 56 s on 16 vCPUs (AMD EPYC).", "Together these used 25 vCPU-minutes."]}}